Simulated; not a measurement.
{"conductor": "Al3Sc (L12)", "fault": "superlattice intrinsic stacking fault on (1 1 1), with the vector 1/3[-1 -1 2]", "series": ["Planar faults in Al3Sc (L12)"], "method_of_the_energies": "Plane-wave PAW DFT in our DFT code, at 0 K, without vibrations or spin–orbit coupling. The periodic cell has 72 atoms, and two faults about 21 Å apart, which an inversion makes alike. r²SCAN relaxed its atoms (to 0.015 eV/Å, on a coarser mesh, and without the program's test for saddles) and its third vector. The energies are single points on a mesh of 404 k-points in the whole zone, in 2 layers along the normal, with a Gaussian smearing of 0.15 eV extrapolated to none, and with the search for lower electronic states on. Those in PBEsol and RPBE are on r²SCAN's structures, scaled evenly to each method's own bulk volume. The plane waves fade out smoothly around 450 eV in r²SCAN, 450 eV in PBEsol and 450 eV in RPBE. The fault's energy is the excess over the perfect crystal, on the same k-points in the plane, so that much of their error cancels.", "method_of_the_resistance": "Landauer transmission at zero bias between two semi-infinite perfect crystals, from plane-wave PAW DFT in our DFT code, in r²SCAN, PBEsol and LAK (the meta-GGA of Lebeda, Aschebrock and Kümmel), all on one structure. The junction's potential comes from a slab of 88 atoms, with about 15 Å or more of each crystal, k-points that span 38 Å or more, a Gaussian smearing of 0.1 eV and no search for lower electronic states. The program then solved that slab again with Fermi–Dirac occupations at 300 K, on k-points that it chose for an error of 2% in the resistance (400 inequivalent ones in r²SCAN, where the table of runs counts the first run's). Each crystal's potential comes from a bulk run of its own. The plane waves fade out smoothly around 330 eV in r²SCAN, 300 eV in PBEsol and 570 eV in LAK. The conductance per area, G, is averaged over the electrons' energies at 300 K, with the atoms at rest, and is summed over 1,349 inequivalent k-points in r²SCAN, which the program refined. With G₁ and G₂ the perfect crystals' ballistic conductances, the specific resistance is 1/G − (1/G₁ + 1/G₂)/2, a formula that takes the arriving electrons' directions to be randomised. 1 fΩ m² is 10⁻¹⁵ Ω m². The junction is one fault of the periodic cell, cut midway to the next on each side, and not relaxed again.", "structure_found_by": "The crystal above a plane was moved by the vector. r²SCAN relaxed that from a shaken start, in its smallest repeat. So it's the sharp fault, with no search for a wider or rebuilt one.", "tests": "For four faults in Cu, Ru and NiAl, a cell about 1.5 times as long, on finer meshes, changed the energy by under 1% and the resistance by under 3%. On 15 ordered grain boundaries in 11 conductors, 25 Å of each crystal in the slab changed the resistance by at most 0.5%. As a second code, SIESTA with TBtrans repeated 21 of our smaller general boundaries and faults in PBEsol, on the same structures and by the same formula. Of those, 9 had guests, and all were drawn at random. Our DFT code's whole resistance differed from SIESTA's by a median 0.9%, and by at most 19%.", "lab_check": "We found no usable measurement of the resistance of a boundary or fault in such a compound. On elemental metals' clean boundaries this method missed its lab check, as in earlier studies, since real polycrystals resisted up to several times as much. These energies haven't been compared with measurements.", "geometry": {"r²SCAN_lattice_constants_A": [4.087, 4.087, 4.087], "further_slide_as_it_relaxed_A": 0.0}, "energy_J_m2": {"r²SCAN": 0.223, "PBEsol": 0.234, "RPBE": 0.198}, "resistance": {"r²SCAN": {"specific_resistance_fOhm_m2": 0.622, "conductance_per_fOhm_m2": 0.4068, "perfect_crystal's_ballistic_conductance_per_fOhm_m2": 0.545, "percent_of_channels_reflected": 25.3, "program's_estimate_of_the_k_sum's_error_in_the_conductance_percent": 0.8}, "PBEsol": {"specific_resistance_fOhm_m2": 0.614, "conductance_per_fOhm_m2": 0.4095, "perfect_crystal's_ballistic_conductance_per_fOhm_m2": 0.547, "percent_of_channels_reflected": 25.1, "program's_estimate_of_the_k_sum's_error_in_the_conductance_percent": 0.8}, "LAK": {"specific_resistance_fOhm_m2": 0.626, "conductance_per_fOhm_m2": 0.4058, "perfect_crystal's_ballistic_conductance_per_fOhm_m2": 0.544, "percent_of_channels_reflected": 25.4, "program's_estimate_of_the_k_sum's_error_in_the_conductance_percent": 0.9}}, "its_range_across_methods_as_percent_of_their_mean": 2.0, "resistivity_that_one_such_fault_across_a_line_every_10_nm_would_add_uOhm_cm": {"r²SCAN": 6.22, "PBEsol": 6.14, "LAK": 6.26}, "copper_by_the_same_methods": {"of": "the mean of six asymmetric high-angle grain boundaries", "specific_resistance_fOhm_m2": {"r²SCAN": 0.185, "PBEsol": 0.184, "LAK": 0.19}, "this_one's_over_that": {"r²SCAN": 3.4, "PBEsol": 3.3, "LAK": 3.3}}, "the_fault": {"about": "In r²SCAN, against the perfect crystal with as many atoms. An atom is disturbed if its dozen or so nearest neighbours lie, as a root mean square, over 0.29 Å from their places on either side, where one of the wrong element counts as missing.", "repeat's_area_A2": 28.9, "excess_volume_A3_per_A2": -0.06, "disturbed_atoms_per_nm2": 27.7, "thickness_of_their_layer_A": 2.3, "change_in_pairs_within_3.49_A_per_nm2": {"Al–Al": 0.0, "Al–Sc": 0.0, "Sc–Sc": 0.0}, "shortest_distances_A": {"Al–Al": {"here": 2.75, "in_the_bulk": 2.89}, "Al–Sc": {"here": 2.88, "in_the_bulk": 2.89}, "Sc–Sc": {"here": 4.05, "in_the_bulk": 4.09}}, "roomiest_hole's_distance_to_its_atoms_A": {"here": 2.04, "in_the_bulk": 2.04}}, "structure": {"repeat_in_the_plane_A": [[5.7793, 0.0, 0.0], [2.8897, 5.0051, 0.0]], "lower_crystal": {"fills_the_heights_below_A": -1.18, "vectors_A": [[-2.8896, 5.0051, 0.0], [-2.8897, -5.0051, 0.0], [0.0, -3.3367, 2.3594]], "atoms_A": [["Sc", 0.0, 3.337, -2.359], ["Al", 1.445, 2.503, 0.0], ["Al", 0.0, 5.005, 0.0], ["Al", -1.445, 2.503, 0.0]]}, "atoms_between_A": [["Al", 1.445, 2.503, 0.0], ["Al", 2.89, 0.0, 0.0], ["Al", 4.334, 2.503, 0.0], ["Sc", 0.0, 0.0, 0.0], ["Sc", 2.889, 1.668, 2.356], ["Al", 4.334, 4.17, 2.361], ["Al", 5.778, 1.669, 2.361], ["Al", 7.223, 4.17, 2.361], ["Al", 4.333, 0.833, 4.717], ["Al", 1.442, 0.833, 4.717], ["Al", 2.888, 3.338, 4.718], ["Sc", 5.777, 3.336, 4.733], ["Al", 1.45, 2.498, 7.072], ["Al", 2.887, 0.01, 7.072], ["Al", 4.323, 2.498, 7.072], ["Sc", -0.003, 0.0, 7.076], ["Al", 4.403, 4.131, 9.413], ["Al", 5.775, 1.753, 9.413], ["Al", 7.149, 4.131, 9.413], ["Sc", 2.885, 1.67, 9.435], ["Sc", -0.004, 0.001, 11.736], ["Al", 5.776, 4.924, 11.758], ["Al", 4.402, 2.545, 11.758], ["Al", 7.148, 2.545, 11.759], ["Sc", 2.886, 1.669, 14.095], ["Al", 4.323, 4.177, 14.099], ["Al", 5.776, 1.66, 14.099], ["Al", 7.23, 4.177, 14.1], ["Sc", 5.777, 3.337, 16.438], ["Al", 4.33, 0.836, 16.454], ["Al", 2.887, 3.336, 16.454], ["Al", 1.443, 0.836, 16.454], ["Al", 1.441, 2.504, 18.81], ["Al", 2.886, 0.0, 18.81], ["Al", 4.331, 2.504, 18.811], ["Sc", -0.003, 0.001, 18.815], ["Al", 4.329, 4.172, 21.171], ["Al", 5.774, 1.669, 21.171], ["Al", 7.219, 4.172, 21.171], ["Sc", 2.884, 1.669, 21.171]], "upper_crystal": {"fills_the_heights_above_A": 22.351, "vectors_A": [[-2.8896, 5.0051, 0.0], [-2.8897, -5.0051, 0.0], [0.0, -3.3367, 2.3594]], "atoms_A": [["Sc", -0.005, 0.001, 18.812], ["Al", 1.439, -0.833, 21.171], ["Al", -0.005, 1.669, 21.171], ["Al", -1.45, -0.833, 21.171]]}}, "run_times": ["r²SCAN relaxation of the bulk, in our DFT code (4 atoms): 6 s on 16 vCPUs (AMD EPYC).", "r²SCAN relaxation of the faulted cell, in our DFT code (72 atoms): 10 s on one H200.", "r²SCAN single points of the grains' perfect crystals, in our DFT code, 2 runs (4 atoms): 12 to 13 s each on one H200.", "r²SCAN single point of the bicrystal, in our DFT code (72 atoms): 34 s on one H200.", "PBEsol relaxation of the bulk, in our DFT code (4 atoms): 6 s on 16 vCPUs (AMD EPYC).", "PBEsol single point of the bicrystal, in our DFT code (72 atoms): 24 s on one H200.", "PBEsol single points of the grains' perfect crystals, in our DFT code (4 atoms): 12 s on one H200.", "RPBE relaxation of the bulk, in our DFT code (4 atoms): 6 s on 16 vCPUs (AMD EPYC).", "RPBE single point of the bicrystal, in our DFT code (72 atoms): 28 s on one H200.", "RPBE single points of the grains' perfect crystals, in our DFT code (4 atoms): 18 s on one H200.", "r²SCAN transmission in our DFT code (88 atoms): 126 s on one H200.", "PBEsol transmission in our DFT code (88 atoms): 94 s on one H200.", "LAK transmission in our DFT code (88 atoms): 202 s on one H200."]}